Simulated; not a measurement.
{"formula": "Cs2AgF4", "space_group": "Cmce", "property": "the gap and the moments in a hybrid functional", "method": {"name": "a hybrid functional, starting from the crystal as relaxed in r²SCAN", "program": "dft", "settings": {"hybrid": "PBE0"}, "run_in": "PBE0", "as_run": ["The DFT code calculated the crystal as relaxed in r²SCAN, with no atom moved and in its magnetic order, in PBE0, which has 25% exact exchange at every range, with the rest of exchange and correlation from PBE."], "in_general": "Bands and any moments are made self-consistent in the hybrid from the ground state's magnetic order, with atoms held and without spin–orbit coupling. The less a crystal screens, the more exact exchange it needs. In our tests against 125 nonmagnetic solids' measured gaps, HSE06 was mostly nearer where PBE0 gave under 5 eV, which averaged 0.5 too wide. PBE0 was nearer above. Beyond 6.5 eV both fell short. The DFT code gives the levels and the moments, and our own scripts find the band edges among them.", "caveats": ["An early structure has it in I4/mmm. This is the accepted orthorhombic one, with long and short Ag–F bonds in each layer."]}, "notes": ["The DFT code calculated the crystal as relaxed in r²SCAN, with no atom moved and in its magnetic order, in PBE0, which has 25% exact exchange at every range, with the rest of exchange and correlation from PBE."], "structure": {"cell": {"a": 14.309, "b": 6.45, "c": 6.45}, "sites": [["Cs", "8d", 0.3571, 0, 0], ["Ag", "4a", 0, 0, 0], ["F", "8d", 0.1491, 0, 0], ["F", "8f", 0, 0.2307, 0.2307]], "relaxed_in": "r²SCAN", "starting_structure": "a calculated one from the Materials Project"}, "values": {"band_gap_by_PBE0_in_eV": 3.2}, "notes_on_the_results": {"notes": ["Band gap (PBE0): 3.20 eV, from the top of the valence bands at Γ in the majority spin to the bottom of the conduction bands at the zone-boundary point k = (1, 0, 0.5) in the other. The least direct gap within one spin is 3.66 eV, at a point near k = (0, 0.2, 0.24). r²SCAN's own gap is 0.76 eV, and its least direct gap within one spin is 1.31 eV. Here k is in the reciprocal axes of the conventional cell.", "Moments in PBE0: Ag 0.61 (0.56 before) μB, with a net moment of 1.00 μB per formula unit."]}, "run_times": {"this_calculation": ["PBE0 single point (14 atoms, 36 k-points, spin-polarised): 51 s on 16 vCPUs (AMD EPYC).", "PBE0 single point with band energies (14 atoms, 36 k-points, bands at 6 k-points, spin-polarised): 61 s on 16 vCPUs (AMD EPYC).", "Together these used 30 vCPU-minutes."]}}